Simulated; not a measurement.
{"material": "amorphous SiO₂/largely crystalline HfO₂ with an oxide layer of Ac", "family": "dipole layers between amorphous silica and largely crystalline hafnia", "design": {"dopant": "Ac", "codopant": null, "share": 50}, "added_cations_1e14_per_cm2": {"Ac": 7.26}, "method": "Learned potentials made this structure. NEP89 quenched the two films, and PET-MAD relaxed them, and then, with every mass set to 25 u, melted the middle of the stack at 5000 K, held it at 3200 K for 4.5 ps, cooled it to 1400 K in 9 ps and then to 100 K, and relaxed it. r²SCAN at 500 eV (PAW, Γ point, dipole correction) then relaxed it for up to 12 steps, towards 0.12 eV/Å. Atoms tagged 0 stayed where the potentials put them, and those tagged 2 moved as one body. The undoped stacks' and crystalline oxides' values were calculated beforehand in the DFT code, with the same PAW files. A threshold shift is the vacuum step of a blank, which is the same stack with a layer of HfO₂, less this stack's.", "check_against_measurements": "This method missed its check: for six elements, differences between mean shifts were 0.32 V off, where 0.25 was allowed and predicting no change gives 0.44. That supports a large change's direction, and not its size. The other quantities are unchecked. No measured shift was compared for Ac.", "limits": "There is no silicon channel, gate metal or fixed charge, and the layer was put at the interface by hand. The potentials have no explicit long-range electrostatics. PET-MAD's energies favour large dipoles more than r²SCAN's do, so it probably exaggerates differences between layers. The slab's free faces can set its gap. The melt's height is fixed by an assumed volume for each oxide, which the added thickness mostly repeats.", "note": "This is one small glass. Its step scatters from glass to glass by 0.6 to 1.2 V, depending on the layer, so only the mean of many is a prediction. A state's shares are as the DFT code divides it among the atoms, and another division would give other shares.", "zero_of_the_shifts": "The blank only adds HfO₂ to HfO₂, which should shift nothing, yet its vacuum step lies 0.26 ± 0.05 V from that of the stack with no layer, for an unknown cause. So the zero of these shifts is unsure by about that much, and those from the blank were mostly more negative than the measured ones.", "threshold_shift_of_all_cells_V": {"mean": -0.705, "standard_error": 0.076, "cells": 128, "mean_from_the_stack_with_no_layer": -0.44}, "r2SCAN": {"vacuum_step_hafnia_less_silica_eV": -0.833, "slab_gap_eV": 4.012, "highest_filled_state_shares": {"Si": 0.03, "O": 0.95, "Hf": 0.01, "Ac": 0.02}, "lowest_empty_state_shares": {"Si": 0.0, "O": 0.44, "Hf": 0.56, "Ac": 0.0}, "threshold_shift_V": -0.707, "largest_force_left_eV_per_angstrom": 0.1, "dopants": {"Ac": {"effective_coordination_number": 5.6, "oxygen_bond_angstrom": 2.535, "share_of_its_oxygens_on_Si": 0.55, "share_of_its_oxygens_on_Hf": 0.48}}, "Si_O_Si_bridges": 41, "oxygens_on_one_Si": 14, "O_O_bonds": 0}, "structure_from_the_learned_potentials": {"cell_angstrom": [10.5, 10.5, 31.0], "elements": "Si O Si O O O O Si Si Si O Si Si O O O O O Si O O O Si Si O O Si O O Si Si O Si O O O O O Si O O Si O O O O O Si Si O O O O Si Si O O O O O O Si Si O O O O Si O Si O O O Hf Hf O Hf Hf O Hf Hf O O O O O O O O O Hf Hf Hf O O O O O O O Hf Hf Hf Hf O O O O Hf O O O Hf O O Hf O O O O O Hf O O O O O Hf O O O O Hf O Hf Hf Hf Hf O O O O O Hf Ac O Ac Ac O Ac O O Ac O O O O O O O Ac Ac Ac O", "tags": "11111001000011011001110101010110000100111000010100101100000111001011101122211121121121111122211112121112121211111212221211212212111211111211122111111111111111111111", "positions_angstrom": [[6.649, 5.859, 10.151], [3.147, 1.347, 12.844], [8.394, 3.197, 14.544], [2.934, 9.244, 12.477], [7.146, 0.313, 10.089], [4.228, 0.771, 6.407], [3.615, 0.023, 8.762], [0.879, 5.602, 10.148], [8.544, 1.323, 6.523], [1.654, 8.799, 7.027], [7.317, 7.693, 6.504], [6.32, 3.353, 6.559], [0.997, 5.642, 13.073], [1.981, 4.386, 13.235], [10.498, 6.438, 8.948], [6.757, 4.238, 10.01], [0.147, 5.648, 11.596], [3.289, 8.769, 6.858], [4.272, 9.977, 7.377], [7.878, 1.617, 14.909], [0.382, 8.94, 12.162], [7.1, 4.126, 14.15], [1.027, 1.058, 6.238], [5.632, 3.205, 9.522], [3.034, 5.487, 8.424], [4.304, 4.663, 15.088], [7.544, 6.204, 7.147], [2.424, 6.065, 10.681], [8.376, 9.32, 8.387], [7.753, 0.404, 13.796], [3.164, 4.98, 16.198], [3.107, 3.1, 7.533], [0.102, 6.146, 7.369], [7.594, 2.522, 5.974], [7.888, 10.376, 6.107], [2.273, 6.317, 16.144], [9.104, 5.886, 6.84], [1.35, 9.315, 8.569], [3.225, 0.196, 11.743], [9.707, 0.085, 10.412], [8.318, 8.707, 11.762], [2.081, 4.222, 8.068], [1.308, 1.248, 7.844], [0.946, 4.78, 7.061], [2.177, 1.953, 5.46], [5.502, 2.129, 10.69], [8.712, 1.345, 8.167], [6.088, 0.728, 11.201], [7.343, 9.203, 7.107], [6.665, 4.953, 6.567], [7.172, 6.113, 11.615], [1.139, 9.95, 5.98], [4.773, 10.305, 11.324], [3.713, 5.544, 9.844], [8.544, 0.18, 9.291], [5.803, 9.532, 7.499], [6.145, 2.661, 8.038], [0.892, 7.412, 6.719], [7.179, 6.339, 8.726], [9.634, 3.057, 13.575], [1.215, 4.107, 9.487], [9.514, 9.734, 11.813], [2.012, 0.276, 8.955], [4.918, 3.121, 5.722], [8.819, 3.758, 16.018], [10.025, 1.533, 5.878], [2.092, 0.552, 10.571], [1.603, 8.581, 13.158], [4.224, 3.983, 9.959], [3.613, 2.255, 6.233], [5.044, 6.361, 10.238], [6.731, 0.992, 12.656], [2.053, 9.645, 23.691], [9.059, 7.974, 24.821], [0.32, 5.537, 23.213], [6.156, 8.072, 16.647], [9.034, 2.647, 22.638], [0.175, 4.22, 20.055], [9.069, 4.548, 23.718], [3.575, 5.57, 19.363], [5.845, 7.298, 20.699], [7.31, 6.729, 24.949], [5.549, 5.185, 20.022], [7.448, 1.102, 22.375], [5.558, 1.582, 24.395], [0.037, 8.71, 21.013], [7.449, 8.687, 21.19], [7.51, 6.079, 21.258], [2.153, 4.125, 19.422], [5.629, 1.672, 20.677], [3.8, 0.246, 24.228], [7.302, 0.246, 24.24], [5.557, 7.982, 24.815], [7.262, 7.424, 19.078], [3.815, 3.664, 22.116], [4.161, 4.994, 17.516], [1.937, 1.76, 20.74], [3.812, 9.168, 25.531], [8.952, 0.37, 19.998], [9.06, 1.578, 24.411], [0.426, 0.181, 20.555], [1.876, 2.258, 17.915], [3.767, 0.704, 20.374], [3.82, 5.54, 23.211], [3.713, 6.506, 21.283], [2.059, 1.582, 24.393], [9.126, 5.376, 19.362], [2.048, 7.075, 23.014], [8.177, 8.429, 17.399], [3.798, 1.166, 22.437], [9.772, 7.865, 18.522], [2.367, 9.633, 20.504], [2.127, 2.644, 22.632], [5.57, 4.554, 23.708], [3.547, 1.302, 18.525], [0.299, 0.244, 24.238], [5.55, 7.074, 23.009], [3.81, 6.727, 24.952], [6.931, 10.168, 18.34], [0.305, 9.164, 25.54], [0.066, 3.293, 18.218], [7.06, 0.036, 20.536], [7.299, 9.167, 25.54], [1.427, 1.213, 16.276], [2.069, 4.552, 23.71], [0.31, 6.723, 24.958], [7.228, 3.646, 22.08], [7.325, 5.538, 23.211], [0.378, 3.653, 22.107], [9.052, 3.013, 20.514], [9.326, 9.862, 16.668], [5.559, 9.647, 23.679], [7.434, 4.309, 19.995], [0.321, 6.076, 21.181], [1.859, 7.707, 20.984], [9.024, 7.378, 20.418], [5.516, 2.619, 22.605], [2.056, 7.977, 24.82], [2.103, 3.728, 16.344], [4.628, 7.375, 18.986], [0.105, 1.12, 22.384], [9.063, 7.071, 23.013], [9.053, 9.641, 23.694], [5.164, 9.039, 18.08], [8.254, 7.106, 13.466], [1.456, 9.144, 14.634], [1.279, 9.321, 16.981], [5.114, 4.758, 12.949], [5.136, 9.562, 20.226], [6.492, 5.257, 16.573], [0.701, 0.656, 18.631], [7.137, 3.553, 18.224], [8.779, 1.556, 17.651], [1.927, 6.999, 13.144], [8.466, 6.819, 16.175], [7.108, 9.552, 14.374], [2.016, 6.906, 19.212], [3.798, 9.411, 16.742], [10.338, 5.839, 14.193], [5.843, 6.723, 14.049], [1.308, 2.228, 14.094], [10.459, 5.496, 16.682], [4.827, 8.724, 14.624], [9.242, 0.23, 13.109]]}, "structure_after_r2SCAN": {"cell_angstrom": [10.5, 10.5, 31.0], "elements": "Si O Si O O O O Si Si Si O Si Si O O O O O Si O O O Si Si O O Si O O Si Si O Si O O O O O Si O O Si O O O O O Si Si O O O O Si Si O O O O O O Si Si O O O O Si O Si O O O Hf Hf O Hf Hf O Hf Hf O O O O O O O O O Hf Hf Hf O O O O O O O Hf Hf Hf Hf O O O O Hf O O O Hf O O Hf O O O O O Hf O O O O O Hf O O O O Hf O Hf Hf Hf Hf O O O O O Hf Ac O Ac Ac O Ac O O Ac O O O O O O O Ac Ac Ac O", "tags": "11111001000011011001110101010110000100111000010100101100000111001011101122211121121121111122211112121112121211111212221211212212111211111211122111111111111111111111", "positions_angstrom": [[6.615, 5.862, 10.147], [3.114, 1.262, 12.874], [8.197, 3.184, 14.537], [2.841, 9.178, 12.324], [7.103, 0.32, 10.008], [4.228, 0.771, 6.407], [3.615, 0.023, 8.762], [0.86, 5.589, 10.157], [8.544, 1.323, 6.523], [1.654, 8.799, 7.027], [7.317, 7.693, 6.504], [6.32, 3.353, 6.559], [0.857, 5.648, 13.093], [1.823, 4.379, 13.269], [10.498, 6.438, 8.948], [6.736, 4.242, 9.989], [0.093, 5.624, 11.573], [3.289, 8.769, 6.858], [4.272, 9.977, 7.377], [7.714, 1.586, 14.894], [0.252, 8.878, 12.128], [6.895, 4.082, 14.118], [1.027, 1.058, 6.238], [5.615, 3.207, 9.524], [3.034, 5.487, 8.424], [4.101, 4.53, 15.102], [7.544, 6.204, 7.147], [2.406, 6.053, 10.683], [8.376, 9.32, 8.387], [7.654, 0.376, 13.776], [2.94, 4.902, 16.171], [3.107, 3.1, 7.533], [0.102, 6.146, 7.369], [7.594, 2.522, 5.974], [7.888, 10.376, 6.107], [2.055, 6.236, 16.07], [9.104, 5.886, 6.84], [1.35, 9.315, 8.569], [3.2, 0.169, 11.724], [9.668, 0.12, 10.446], [8.172, 8.766, 11.714], [2.081, 4.222, 8.068], [1.308, 1.248, 7.844], [0.946, 4.78, 7.061], [2.177, 1.953, 5.46], [5.442, 2.094, 10.64], [8.712, 1.345, 8.167], [6.061, 0.703, 11.149], [7.343, 9.203, 7.107], [6.665, 4.953, 6.567], [7.072, 6.105, 11.626], [1.139, 9.95, 5.98], [4.751, 10.275, 11.312], [3.697, 5.554, 9.842], [8.544, 0.18, 9.291], [5.803, 9.532, 7.499], [6.145, 2.661, 8.038], [0.892, 7.412, 6.719], [7.179, 6.339, 8.726], [9.464, 3.073, 13.595], [1.215, 4.101, 9.48], [9.41, 9.726, 11.818], [2.012, 0.276, 8.955], [4.918, 3.121, 5.722], [8.563, 3.737, 16.033], [10.025, 1.533, 5.878], [2.081, 0.588, 10.551], [1.516, 8.575, 13.079], [4.208, 3.996, 9.965], [3.613, 2.255, 6.233], [5.019, 6.389, 10.169], [6.738, 1.002, 12.574], [1.75, 9.605, 23.681], [8.756, 7.934, 24.811], [0.016, 5.497, 23.203], [5.891, 8.075, 16.659], [8.73, 2.6, 22.615], [-0.108, 4.174, 20.046], [8.765, 4.508, 23.709], [3.306, 5.508, 19.344], [5.555, 7.266, 20.671], [7.006, 6.689, 24.939], [5.263, 5.159, 20.044], [7.139, 1.06, 22.376], [5.254, 1.542, 24.386], [-0.248, 8.661, 21.032], [7.163, 8.658, 21.186], [7.226, 6.041, 21.267], [1.883, 4.07, 19.45], [5.317, 1.633, 20.684], [3.497, 0.206, 24.218], [6.998, 0.206, 24.23], [5.253, 7.942, 24.805], [6.968, 7.363, 19.087], [3.512, 3.614, 22.122], [3.901, 4.964, 17.513], [1.632, 1.705, 20.744], [3.508, 9.128, 25.521], [8.662, 0.342, 20.019], [8.756, 1.538, 24.402], [0.12, 0.121, 20.538], [1.588, 2.216, 17.9], [3.46, 0.646, 20.362], [3.516, 5.5, 23.202], [3.393, 6.446, 21.284], [1.755, 1.542, 24.384], [8.854, 5.345, 19.362], [1.745, 7.035, 23.005], [7.901, 8.388, 17.401], [3.492, 1.111, 22.433], [9.487, 7.88, 18.559], [2.082, 9.566, 20.486], [1.822, 2.594, 22.62], [5.266, 4.514, 23.698], [3.258, 1.254, 18.525], [-0.005, 0.204, 24.228], [5.246, 7.034, 22.999], [3.506, 6.687, 24.942], [6.654, 10.138, 18.373], [0.002, 9.124, 25.53], [-0.199, 3.259, 18.221], [6.768, -0.008, 20.518], [6.995, 9.127, 25.53], [1.076, 1.196, 16.272], [1.765, 4.512, 23.7], [0.006, 6.683, 24.948], [6.927, 3.601, 22.083], [7.021, 5.498, 23.201], [0.076, 3.606, 22.116], [8.761, 2.983, 20.512], [9.03, 9.809, 16.628], [5.255, 9.607, 23.669], [7.152, 4.278, 19.972], [0.03, 6.031, 21.19], [1.571, 7.645, 20.952], [8.732, 7.343, 20.414], [5.215, 2.568, 22.586], [1.752, 7.937, 24.81], [1.879, 3.658, 16.358], [4.318, 7.347, 18.987], [-0.188, 1.065, 22.383], [8.759, 7.031, 23.003], [8.75, 9.601, 23.684], [4.877, 9.009, 18.078], [8.038, 7.162, 13.5], [1.46, 9.244, 14.522], [0.991, 9.306, 16.914], [4.882, 4.757, 12.933], [4.844, 9.517, 20.239], [6.242, 5.224, 16.47], [0.416, 0.602, 18.629], [6.86, 3.502, 18.238], [8.516, 1.536, 17.62], [1.819, 6.991, 13.13], [8.235, 6.809, 16.175], [6.953, 9.538, 14.317], [1.71, 6.817, 19.196], [3.522, 9.395, 16.749], [10.172, 5.912, 14.168], [5.587, 6.714, 14.07], [1.132, 2.151, 14.038], [10.247, 5.458, 16.678], [4.572, 8.773, 14.605], [9.184, 0.189, 13.155]]}, "run_times": ["melt and quench of 2 cells with the learned potential PET-MAD, 64 runs (164 atoms): 2,915 to 5,634 s each on 4 vCPUs (AMD EPYC, Intel Xeon).", "r²SCAN relaxation, 128 runs (164 atoms): 361 to 2,056 s each on 16 vCPUs (AMD EPYC, Intel Xeon).", "HSE06 single point, 4 runs (164 atoms): 862 to 1,192 s each on 16 vCPUs (AMD EPYC)."]}